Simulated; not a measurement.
{"formula": "BaAuInAl2", "space_group": "I4mm", "property": "electric field gradients and quadrupole couplings", "method": {"name": "r²SCAN", "program": "dft", "known_error": "These runs use's own PAW data, which differ from the ground state's."}, "notes": ["The gradients are for atoms at rest. Vzz is the tensor's principal value of largest size. A coupling is the size of eQVzz/h, for the isotope's tabulated quadrupole moment Q (Stone, IAEA, INDC(NDS)-0833, 2021).", "Spin–orbit coupling is left out, which can move the gradients at and beside Au and In. In our tests it moved some heavy elements' by next to nothing, and Bi's in Bi₂Se₃ by over half."], "caution": "Some of these results are doubtful; see the notes after them.", "values": {"sites": {"Ba": {"Vzz_1e21_V_per_m2": 5.09, "asymmetry": 0.0, "isotope": "137Ba", "quadrupole_coupling_size_MHz": 29.0, "highest_NQR_line_MHz": 14.5}, "Au": {"Vzz_1e21_V_per_m2": 3.85, "asymmetry": 0.0, "Vzz_axis": "along c (towards a neighbouring In)", "isotope": "197Au", "quadrupole_coupling_size_MHz": 50.9, "highest_NQR_line_MHz": 25.5}, "In": {"Vzz_1e21_V_per_m2": 1.6, "asymmetry": 0.0, "isotope": "115In", "quadrupole_coupling_size_MHz": 29.8, "highest_NQR_line_MHz": 4.97}, "Al": {"Vzz_1e21_V_per_m2": 1.63, "asymmetry": 0.64, "isotope": "27Al", "quadrupole_coupling_size_MHz": 5.77, "highest_NQR_line_MHz": 1.62}}}, "structure": {"cell": {"a": 4.566, "c": 11.759}, "sites": [["Ba", "2a", 0, 0, 0], ["Au", "2a", 0, 0, 0.3652], ["In", "2a", 0, 0, 0.6128], ["Al", "4b", 0, 0.5, 0.2585]], "relaxed_in": "r²SCAN", "starting_structure": "a calculated one from the Open Quantum Materials Database"}, "ground_state": {"method": "r²SCAN", "program": "dft", "energy_above_hull_meV_per_atom": 41, "magnetic_order": "none"}, "notes_on_the_results": {"notes": ["By Löwdin's projections in the DFT code, Au's d orbitals hold 9.58 electrons, and dxy + dx²−y² − (dxz + dyz)/2 − dz² is −0.04, with z along the axis of Vzz. These counts move charge from anions to cations, so they compare only between sites with like neighbours, and to about 0.03 electron. A positive imbalance makes Vzz more positive, but uneven p orbitals, which aren't counted, often outweigh it.", "The gradient at Au is less sure than the known error says. Those of linear gold(I) were 11 to 38% too small, and those of square-planar gold(III) up to 1.9 mm/s off, most of all where the measured one is near zero.", "At Ba, In and Al, a coarser mesh of k-points may change the gradient by up to a quarter, or by 0.04 × 10²¹ V/m² where it is small."]}, "run_times": {"this_property": ["r²SCAN single point with electric field gradients (5 atoms, 3,888 k-points): 43 s on 4 vCPUs (Intel Xeon).", "r²SCAN single point with electric field gradients on a coarser k-mesh as a check (5 atoms, 1,600 k-points): 23 s on 4 vCPUs (Intel Xeon).", "r²SCAN single point (5 atoms, 864 k-points): 25 s on 4 vCPUs (Intel Xeon).", "Together these used 6.1 vCPU-minutes."]}}